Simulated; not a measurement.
{"formula": "C8H28Cl8N4O2Sn", "space_group": "P-1", "property": "Bader charges", "method": {"name": "r²SCAN+rVV10, with Bader's analysis of the density", "program": "our DFT code", "known_error": "In our tests on over 100 crystals, our DFT code's and VASP's mean charges of an element differed by 0.01 e in the median, and by about 0.3 e at most, in perchlorates, where our DFT code's match a calculation with all the electrons."}, "notes": ["Sites are numbered by element in the order of the structure's list, and are given only where an element's atoms differ by 0.05 e or more.", "A Bader charge is not an oxidation state: in a salt it's usually smaller, and in an alloy it also counts how the atoms share the space.", "Our own script averages the atoms' charges, and gives any maximum of the density on a bond between two like atoms of a non-metal or metalloid to those atoms.", "The values leave out spin–orbit coupling.", "The remaining notes are on the crystal's structure and ground state.", "In a crystal of molecules, the gap in r²SCAN+rVV10 was typically 35 to 45% narrower than by G₀W₀ in our tests."], "structure": {"cell": {"a": 6.899, "b": 7.24, "c": 11.872, "alpha": 94.05, "beta": 100.26, "gamma": 116.38}, "sites": [["N", "2i", 0.2239, 0.1121, 0.5756], ["N", "2i", 0.2961, 0.6218, 0.1601], ["H", "2i", 0.0328, 0.9003, 0.348], ["H", "2i", 0.0715, 0.926, 0.6958], ["H", "2i", 0.1204, 0.5941, 0.395], ["H", "2i", 0.1082, 0.5776, 0.6764], ["H", "2i", 0.0996, 0.3004, 0.4975], ["H", "2i", 0.1654, 0.546, 0.1998], ["H", "2i", 0.2416, 0.6791, 0.091], ["H", "2i", 0.2846, 0.0081, 0.5529], ["H", "2i", 0.3015, 0.2673, 0.4347], ["H", "2i", 0.3406, 0.5158, 0.1265], ["H", "2i", 0.3306, 0.3739, 0.7046], ["H", "2i", 0.4025, 0.1027, 0.8024], ["H", "2i", 0.4146, 0.8852, 0.2871], ["H", "2i", 0.4763, 0.6103, 0.3808], ["Sn", "1a", 0, 0, 0], ["C", "2i", 0.0232, 0.9898, 0.6218], ["C", "2i", 0.1553, 0.189, 0.4697], ["C", "2i", 0.4053, 0.2887, 0.6654], ["C", "2i", 0.4835, 0.7968, 0.2457], ["O", "2i", 0.0309, 0.5346, 0.3152], ["Cl", "2i", 0.1955, 0.3062, 0.9118], ["Cl", "2i", 0.1992, 0.8249, 0.9284], ["Cl", "2i", 0.2951, 0.1642, 0.1783], ["Cl", "2i", 0.3348, 0.7467, 0.5561]], "relaxed_in": "r²SCAN+rVV10", "starting_structure": "a measured one from the Crystallography Open Database"}, "values": {"mean_charges_e": {"N": -1.11, "H": 0.28, "Sn": 2.14, "C": 0.27, "O": -1.24, "Cl": -0.66}, "charges_of_unlike_sites_e": {"N1": -1.08, "N2": -1.14, "H1": 0.1, "H2": 0.11, "H3": 0.6, "H4": 0.6, "H5": 0.09, "H6": 0.53, "H7": 0.49, "H8": 0.48, "H9": 0.12, "H10": 0.48, "H11": 0.1, "H12": 0.1, "H13": 0.1, "H14": 0.08, "Cl1": -0.64, "Cl2": -0.63, "Cl3": -0.63, "Cl4": -0.75}, "mean_basin_volumes_Å3": {"N": 10.5, "H": 4.1, "Sn": 12.4, "C": 7.6, "O": 18.5, "Cl": 31.0}}, "ground_state": {"method": "r²SCAN+rVV10", "program": "our DFT code", "energy_above_hull_meV_per_atom": 93, "magnetic_order": "none"}, "notes_on_the_results": {"notes": ["The remaining notes are on the crystal's structure and ground state.", "Its volume ends 5% smaller than in the measured structure from which it began. The calculation leaves out thermal and zero-point expansion."]}, "run_times": {"this_property": ["Our DFT code, r²SCAN+rVV10 single point with Bader charges (51 atoms, 90 k-points): 34 s on 16 vCPUs (AMD EPYC)."]}}